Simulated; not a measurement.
{"formula": "YbBiBr6", "space_group": "R3", "property": "effective masses", "method": {"name": "r²SCAN+rVV10 without spin–orbit coupling or phonons, as the bare bands' conductivity masses, averaged over each edge's carriers at 300 K", "program": "The DFT code and BoltzTraP2 26.3.1"}, "notes": ["A carrier's mass is the harmonic mean over directions.", "The distance to the next band is the least at one k-point, among the states within 0.1 eV of the edge.", "The masses are averaged over magnetic domains.", "Spin–orbit coupling on its heavy atoms can change the masses markedly.", "The moments are held in their order, which a real crystal may have lost at 300 K. Another order, even of nearly the same energy, can halve or double a heavy mass.", "The remaining notes are on the crystal's structure and ground state.", "r²SCAN binds trivalent Yb too weakly, by about 0.6 eV for each Yb atom beyond its usual error, and divalent YbCl₂ by 0.4, in our tests against measurement. It also puts Yb's filled 4f levels too high, which narrows the gap of a compound of divalent Yb or closes it.", "Beside the open 4f shell of trivalent Ce, Eu or Yb, the gap in r²SCAN+rVV10 usually opens at the 4f levels, and was 4 to 8 times too narrow in our tests on five oxides.", "r²SCAN+rVV10 can choose the wrong magnetic order, or give one to a crystal that really has none."], "caution": "Some of these results are doubtful; see the notes after them.", "structure": {"cell": {"a": 7.085, "c": 18.667}, "sites": [["Yb", "3a", 0, 0, 0], ["Bi", "3a", 0, 0, 0.3325], ["Br", "9b", 0.0091, 0.3481, 0.7513], ["Br", "9b", 0.0126, 0.6668, 0.5822]], "relaxed_in": "r²SCAN+rVV10", "starting_structure": "a guess, made by putting other elements into another crystal's structure, and relaxing or resizing it with learned potentials"}, "values": {"electron_mass_mₑ": 23, "electron_masses_by_direction_mₑ": {"in the ab plane": 47, "along c": 12}, "electron_density_of_states_mass_mₑ": 13, "effective_density_of_conduction_states_at_300_K_per_cm3": 1.1e+21, "distance_to_the_next_conduction_band_of_its_spin_eV": 3.65, "hole_mass_mₑ": 2.3, "hole_masses_by_direction_mₑ": {"in the ab plane": 1.9, "along c": 3.9}, "hole_density_of_states_mass_mₑ": 6.2, "effective_density_of_valence_states_at_300_K_per_cm3": 3.9e+20, "distance_to_the_next_valence_band_of_its_spin_eV": 0.0}, "ground_state": {"method": "r²SCAN+rVV10", "program": "dft", "energy_above_hull_meV_per_atom": 1, "magnetic_order": "antiferromagnetic"}, "notes_on_the_results": {"notes": ["The gap of these bands, 0.15 eV, is well under HSE06's, 2.21, so their edges may be other states than the real ones, or have other shapes.", "The magnetic cell is twice as large as the crystal's primitive cell. That folds the bands, so the next band can be the same one, brought from another wavevector."], "on_the_method": {"known_error": "We have no test on magnets or on bands as narrow as its electrons', whose masses depend strongly on the functional, and whose real carriers often hop as small polarons."}}, "run_times": {"this_property": ["r²SCAN+rVV10 single point with band energies, 6 runs (16 atoms, 72 k-points, spin-polarised): from 38 s (bands at 50 k-points) to 3.1 min (bands at 320 k-points) on 16 vCPUs, summing to 11 min.", "BoltzTraP2, band interpolation and Boltzmann transport (16 atoms, 14 bands, 568 irreducible k-points): 5 s on 4 vCPUs (AMD EPYC).", "Together these used 3.0 vCPU-hours."]}}